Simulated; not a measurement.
{"formula": "Rb3PbCu2F9", "space_group": "P-3m1", "property": "magnetic ground state among collinear orders", "method": {"name": "r²SCAN", "program": "dft", "known_error": "On oxides and halides that come out as metals without a U in our tests, it told rightly whether a magnet has a net moment or is an antiferromagnet in 25 of 44, and gave moments to 32 of 38 that have no magnetic order. Its competing phases and elements may have used any of our builds. Put on one zero, their energies agreed within 0.13 meV per atom in nine of ten, but about one magnetic run in fifty ended in another state."}, "notes": ["The moments are spins alone, and a site's is that within a sphere whose radius is about 0.4 of its atom's shortest bond.", "A label such as F1 counts that element's sites, in the structure's order.", "The values with spin–orbit coupling rest on a further run, with no atom moved and the spins started along c. All the others leave it out.", "Without a U, r²SCAN can turn an insulating oxide or halide with moments into a metal.", "r²SCAN can give a metal moments that are too large, or that the real one lacks, and can choose the wrong order."], "caution": "Some of these results are doubtful; see the notes after them.", "structure": {"cell": {"a": 6.015, "c": 7.577}, "sites": [["Rb", "1a", 0, 0, 0], ["Rb", "2d", "1/3", "2/3", 0.313], ["Pb", "1b", 0, 0, 0.5], ["Cu", "2d", "1/3", "2/3", 0.854], ["F", "3e", 0.5, 0, 0], ["F", "6i", 0.1789, 0.8211, 0.6952]], "relaxed_in": "r²SCAN", "starting_structure": "a calculated one from the Alexandria database"}, "values": {"magnetic_order": "ferromagnetic", "kind_of_order_is_decided_in_this_method": true, "net_moment_μB_per_formula_unit": 2.0, "magnetisation_T": 0.098, "site_moments_μB": {"Cu": 0.74, "F1": 0.08, "F2": 0.05}, "spin_polarisation_at_fermi_level_percent": -100, "whole_band_gap_of_the_insulating_spin_eV": 4.38, "with_spin_orbit": {"sizes_of_spin_moments_μB": {"Cu": 0.74}, "net_spin_moment_μB_per_formula_unit": 1.99}, "without_it_on_the_same_k_points": {"sizes_of_spin_moments_μB": {"Cu": 0.74}, "net_spin_moment_μB_per_formula_unit": 2.0}, "list_of_orders": [{"order": "parallel spins", "energy_meV_per_magnetic_atom": 0}, {"order": "spins opposed in none of the Cu–Cu pairs at 4.12 Å and all at 6.39 Å", "energy_meV_per_magnetic_atom": 12.1}, {"order": "spins opposed in 1/6 of the Cu–Cu pairs at 4.12 Å and 1/3 at 6.39 Å", "energy_meV_per_magnetic_atom": 24}, {"order": "spins opposed in 1/3 of the Cu–Cu pairs at 4.12 Å and 2/3 at 6.39 Å", "energy_meV_per_magnetic_atom": 36}, {"order": "spins opposed in all of the Cu–Cu pairs at 4.12 Å and none at 6.39 Å", "energy_meV_per_magnetic_atom": 150}]}, "ground_state": {"method": "r²SCAN", "program": "dft", "energy_above_hull_meV_per_atom": 54}, "notes_on_the_results": {"notes": ["By their coarse meshes of k-points, the list's energies can be several meV off.", "The polarisation is averaged over about 0.1 eV, and is negative since it favours the minority spin.", "The pairs that F bridges at over 140° are Cu–F–Cu at 4.12 Å (180°).", "This is the lowest state found from ten collinear starts. The list's distances and energies, per Cu, are from rougher runs with fewer k-points, on the structure relaxed from parallel spins. With the full k-points, and relaxed only where that promised a gain, the best other state lies 9.8 meV per Cu higher. The list leaves out further states, from +40 up.", "The Cu ions lie on a symmetry axis and, by a rough count from the net moment, may have their d level partly filled, and no run started from a Jahn–Teller distortion that alternates from ion to ion. So r²SCAN could have missed a gap that needs such a distortion, or an order of the orbitals or charges.", "The ground state's Fermi level lies about 0.8 eV below a gap of about 3.0 eV, with 2 holes between them for every 15 atoms. It is a half-metal, with its gap in the majority spin."]}}